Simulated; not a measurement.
{"formula": "C5H12CuIN2S", "space_group": "P-1", "property": "dielectric response", "method": {"name": "r²SCAN perturbation theory for the field, and r²SCAN+rVV10 finite displacements for the vibrations, at 0 K", "program": "dft", "known_error": "In our tests against measurements, in r²SCAN, electronic permittivities under 5, in transition metals' compounds, were typically 10% off (4 crystals), and static ones under 20 were 4% off (85, mostly measured at room temperature), but no tested crystal was molecular or hydrogen-bonded."}, "notes": ["Harmonic stretches of bonds to H lie several per cent above the real ones.", "Our six compounds of Cu had electronic permittivities 15 to 38% too high.", "Any group that turns in the real crystal, and would add to the static permittivity, is held here in one orientation.", "The indices and the reflectance, at normal incidence, hold well below the gap and above the vibrations, and the polarisability is by Clausius and Mossotti's relation. A single permittivity is a mean over directions, and the single index and the reflectance follow from the mean electronic permittivity. The principal indices are listed lowest first, and the birefringence is their spread.", "Tensors have x along a and y in the plane of a and b, and a Born tensor is that of the atom at its site's listed position, with a row for each direction of the field. An element's sites are numbered in the structure's order.", "The listed frequencies are harmonic, at Γ and transverse, with each degenerate set given once. Stability away from Γ wasn't calculated.", "The values leave out spin–orbit coupling.", "The remaining notes are on the crystal's structure and ground state.", "r²SCAN binds monovalent Cu in halides too weakly against divalent Cu and the metal, by 0.3 to 0.5 eV for each Cu atom in our tests against measurement. So it makes the real CuCl, CuBr and CuI unstable, and halides with less Cu too stable.", "r²SCAN+rVV10 puts Cu's and Ag's filled d levels too high, so such a compound's gap is typically 0.6 to 1.1 eV too narrow, and can close."], "values": {"static_permittivity": 4.22, "electronic_permittivity": 3.22, "ionic_permittivity": 1.01, "refractive_index": 1.79, "principal_refractive_indices": [1.687, 1.734, 1.95], "birefringence": 0.262, "reflectance_below_the_gap": 0.081, "electronic_polarisability_Å3_per_formula_unit": 24.3, "static_permittivity_tensor": [[4.62, 0.22, 0.38], [0.22, 3.83, 0], [0.38, 0, 4.22]], "electronic_permittivity_tensor": [[3.7, 0.04, 0.26], [0.04, 2.85, 0.02], [0.26, 0.02, 3.11]], "born_charges_e": [{"site": "N1", "mean": -0.54, "tensor": [[-0.59, 0.02, 0.02], [0.01, -0.53, -0.01], [0.04, -0.01, -0.48]]}, {"site": "N2", "mean": -0.78, "tensor": [[-1.38, 0.03, -0.47], [-0.44, -0.32, -0.22], [-0.37, -0.02, -0.63]]}, {"site": "H1", "mean": 0.1, "tensor": [[0.17, -0.11, -0.02], [-0.07, 0.06, 0.01], [0, -0.03, 0.08]]}, {"site": "H2", "mean": 0.1, "tensor": [[0.13, 0.08, 0], [0.02, 0.05, 0.01], [-0.02, 0.03, 0.11]]}, {"site": "H3", "mean": 0.08, "tensor": [[0.12, 0, 0.06], [0, 0.1, 0.01], [0.01, 0, 0.04]]}, {"site": "H4", "mean": 0.08, "tensor": [[0.01, 0.07, -0.02], [0.07, 0.21, -0.04], [0.03, -0.03, 0.02]]}, {"site": "H5", "mean": 0.1, "tensor": [[0.04, 0.05, 0.01], [0.02, 0.07, -0.06], [-0.04, -0.07, 0.18]]}, {"site": "H6", "mean": 0.08, "tensor": [[0.06, -0.01, -0.04], [-0.05, 0.06, -0.04], [-0.01, -0.03, 0.11]]}, {"site": "H7", "mean": 0.08, "tensor": [[0.06, -0.02, 0.09], [0.01, 0.14, 0.02], [0.05, 0.07, 0.03]]}, {"site": "H8", "mean": 0.08, "tensor": [[0.07, 0, -0.06], [0.04, 0.07, 0.04], [-0.03, 0.02, 0.1]]}, {"site": "H9", "mean": 0.09, "tensor": [[0.05, -0.01, 0.01], [0, 0.15, 0.02], [0.03, 0.1, 0.07]]}, {"site": "H10", "mean": 0.08, "tensor": [[0.05, 0.03, 0], [0, 0.12, -0.02], [0.02, -0.09, 0.09]]}, {"site": "H11", "mean": 0.09, "tensor": [[0.04, -0.04, -0.02], [-0.05, 0.12, 0.1], [-0.03, 0.02, 0.1]]}, {"site": "H12", "mean": 0.08, "tensor": [[0.11, 0.03, 0], [-0.01, 0.05, -0.03], [-0.01, 0.02, 0.08]]}, {"site": "Cu", "mean": 0.65, "tensor": [[0.49, 0.31, 0.18], [0.18, 0.42, 0.11], [0.14, 0.14, 1.03]]}, {"site": "C1", "mean": 0.64, "tensor": [[2.06, -0.42, 1.12], [0.38, -0.27, 0.22], [0.75, -0.05, 0.13]]}, {"site": "C2", "mean": 0.18, "tensor": [[0.19, 0.28, 0.06], [0.33, 0.38, 0.04], [0.04, 0.05, -0.04]]}, {"site": "C3", "mean": 0.2, "tensor": [[0.21, -0.28, 0], [-0.32, 0.36, -0.02], [0.02, -0.04, 0.03]]}, {"site": "C4", "mean": 0.17, "tensor": [[0.24, -0.01, -0.26], [0.01, -0.08, -0.01], [-0.29, 0, 0.37]]}, {"site": "C5", "mean": 0.22, "tensor": [[0.21, -0.06, 0.18], [0, 0.06, -0.03], [0.23, -0.03, 0.38]]}, {"site": "S", "mean": -0.73, "tensor": [[-1.41, 0.11, -0.64], [-0.12, -0.25, -0.04], [-0.36, 0, -0.53]]}, {"site": "I", "mean": -1.05, "tensor": [[-0.92, -0.06, -0.2], [-0.02, -0.97, -0.05], [-0.19, -0.05, -1.27]]}], "infrared_active_frequencies_cm-1": [44, 52, 82, 89, 91, 94, 110, 120, 127, 132, 145, 187, 205, 247, 256, 329, 343, 363, 368, 378, 435, 445, 457, 461, 475, 757, 784, 948, 951, 957, 1070, 1073, 1082, 1182, 1188, 1296, 1303, 1314, 1416, 1417, 1424, 1455, 1464, 1468, 1470, 1477, 1481, 1503, 1508, 1511, 2130, 3029, 3031, 3039, 3042, 3130, 3132, 3137, 3139, 3143, 3145, 3152, 3158], "permittivity_that_each_adds": [0.06, 0.01, 0.1, 0.15, 0.04, 0.12, 0.07, 0.1, 0.21, 0.04, 0.04, 0.02, 0.0, 0.0, 0.01, 0.0, 0.0, 0.0, 0.0, 0.0, 0.0, 0.0, 0.0, 0.0, 0.0, 0.0, 0.01, 0.01, 0.0, 0.0, 0.0, 0.0, 0.0, 0.0, 0.0, 0.0, 0.0, 0.0, 0.0, 0.0, 0.0, 0.0, 0.0, 0.0, 0.0, 0.0, 0.0, 0.0, 0.0, 0.0, 0.01, 0.0, 0.0, 0.0, 0.0, 0.0, 0.0, 0.0, 0.0, 0.0, 0.0, 0.0, 0.0], "other_optical_frequencies_cm-1": [41, 45, 52, 65, 70, 75, 81, 94, 101, 105, 111, 129, 137, 166, 190, 232, 270, 273, 320, 344, 353, 375, 381, 442, 454, 457, 458, 469, 760, 787, 946, 948, 954, 1070, 1077, 1082, 1193, 1196, 1296, 1300, 1302, 1414, 1418, 1423, 1455, 1457, 1461, 1473, 1479, 1485, 1497, 1517, 1518, 2143, 3027, 3032, 3039, 3043, 3131, 3133, 3137, 3139, 3143, 3144, 3152, 3158], "highest_polar_longitudinal_frequency_cm-1": 3158}, "structure": {"cell": {"a": 5.83, "b": 7.523, "c": 11.265, "alpha": 103.65, "beta": 94.93, "gamma": 89.76}, "sites": [["N", "2i", 0.0206, 0.3124, 0.1802], ["N", "2i", 0.1046, 0.2019, 0.5711], ["H", "2i", 0.0109, 0.969, 0.8256], ["H", "2i", 0.029, 0.4075, 0.8147], ["H", "2i", 0.0589, 0.2531, -0.0095], ["H", "2i", 0.0612, 0.3789, 0.3736], ["H", "2i", 0.2312, 0.8299, 0.7531], ["H", "2i", 0.231, 0.88, 0.9164], ["H", "2i", 0.2406, 0.5105, 0.7468], ["H", "2i", 0.241, 0.5622, 0.9103], ["H", "2i", 0.272, 0.4065, 0.0848], ["H", "2i", 0.2804, 0.1671, 0.0811], ["H", "2i", 0.2793, 0.4701, 0.3017], ["H", "2i", 0.2734, 0.2305, 0.3], ["Cu", "2i", 0.4057, 0.1073, 0.5977], ["C", "2i", 0.088, 0.7919, 0.467], ["C", "2i", 0.1243, 0.8547, 0.8297], ["C", "2i", 0.1343, 0.5299, 0.8235], ["C", "2i", 0.1696, 0.2825, 0.076], ["C", "2i", 0.1705, 0.3512, 0.298], ["S", "2i", 0.3566, 0.7818, 0.5235], ["I", "2i", 0.4166, 0.8146, 0.1743]], "relaxed_in": "r²SCAN+rVV10", "starting_structure": "a measured one from the Crystallography Open Database"}, "ground_state": {"method": "r²SCAN+rVV10", "program": "dft", "energy_above_hull_meV_per_atom": 159, "magnetic_order": "none"}, "notes_on_the_results": {"notes": ["Of the 1.01 that the ions add to the mean permittivity, 0.21 comes from the vibration at 127 cm⁻¹ (kinetic energy 41% Cu, 29% I and 13% C), 0.15 from that at 89 cm⁻¹ (44% C, 22% I, 12% H, 11% N and 10% Cu) and 0.12 from that at 94 cm⁻¹ (51% C, 17% H and 17% I). The polar vibrations' mean frequency, weighted by what each adds and taken over inverse squares, is 94 cm⁻¹.", "The lowest optical vibration's kinetic energy is 75% I and 15% C, and the highest one's 90% H.", "The structure's symmetry forbids piezoelectricity.", "The remaining notes are on the crystal's structure and ground state.", "Its volume ends 7% smaller than in the measured structure from which it began. The calculation leaves out thermal and zero-point expansion."]}, "run_times": {"this_property": ["r²SCAN+rVV10 finite-difference Γ-point phonons with their ground state (44 atoms, 24 k-points): 4.2 h on 16 vCPUs (AMD EPYC).", "r²SCAN DFPT permittivity and Born charges with their ground state (44 atoms, 24 k-points, 192-point k-mesh for the field's response in a reduced basis): 13 min on 16 vCPUs (AMD EPYC).", "Together these used 70 vCPU-hours."]}}